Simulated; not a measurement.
{"formula": "Ni2CoS4", "space_group": "Fd-3m", "property": "pair of antisites", "of": {"defect": "Co and Ni on each other's sites", "charge": 0}, "method": {"name": "r²SCAN supercell, relaxed in a fixed cell", "program": "dft", "known_error": "It wasn't checked against measurement; in our tests larger cells changed it by up to 0.52 eV, and may change it by more where the two atoms aren't neighbours or leave their sites."}, "notes": ["Two nearby atoms of unlike elements, from among Co and Ni, were exchanged in a ferrimagnetic supercell of 56 atoms that repeats every 9.5 Å, and all atoms were relaxed in the fixed cell.", "The remaining notes are on the crystal's structure and ground state.", "A real form can lie above another if it is made at high pressure or temperature. DFT can also misrank two forms, as r²SCAN puts rutile above anatase, and hcp Co above bcc.", "Without a U, r²SCAN can turn an insulating sulfide or selenide with moments into a metal, as r²SCAN did GaV₄S₈ in our tests, though most such metals had no gap in HSE06 either.", "r²SCAN can give a metal moments that are too large, or that the real one lacks, and can choose the wrong order."], "caution": "The crystal's structure or ground state is in some doubt; see the notes after the results.", "values": {"energy_to_exchange_two_nearby_atoms_eV": -0.06}, "structure": {"origin_choice": 2, "cell": {"a": 9.505}, "sites": [["Ni", "16c", 0, 0, 0], ["Co", "8b", 0.375, 0.375, 0.375], ["S", "32e", 0.242, 0.242, 0.242]], "relaxed_in": "r²SCAN", "starting_structure": "a calculated one from the Materials Project"}, "ground_state": {"method": "r²SCAN", "program": "dft", "energy_above_hull_meV_per_atom": 38, "magnetic_order": "ferrimagnetic"}, "notes_on_the_results": {"notes": ["The pair is Co–Ni (3.94 Å), whose exchange takes −0.06 eV. Since that is below zero, the crystal is lower with some atoms exchanged than in this order.", "The mean distance to the atoms that were nearest to each site goes from 2.19 to 2.19 Å with Ni on Co's site (4 S) and from 2.30 to 2.26 Å with Co on Ni's site (6 S).", "The exchanged atoms' moments: Ni +0.8 μB, against −0.7 on its own site; Co +0.0 μB, against +1.9 on its own site. Each is counted in a sphere whose size follows the atom's shortest bond, so part of a change can come from that. It changes the crystal's net moment by +0.11 μB.", "A learned potential (PET-OMat) gave DFT its first guess, and found no other low minimum by pushing the atoms around this pair, leaving aside any in which it goes back.", "The remaining notes are on the crystal's structure and ground state.", "The crystal lies 38 meV per atom above another structure of this formula, one from the Materials Project in space group Imma."]}, "run_times": {"this_property": ["The learned potential PET-OMat, relaxations of a supercell with an antisite pair (56 atoms, 1 defect position): 36 s on 16 vCPUs (AMD EPYC).", "r²SCAN relaxation in a fixed cell, 2 runs (56 atoms, 3×3×3 k-mesh, spin-polarised, 4 steps): 82 to 88 s each on 16 vCPUs (AMD EPYC).", "r²SCAN single point, 5 runs (spin-polarised): from 12 s (14 atoms, 1,024 k-points) to 6.2 min (56 atoms, 256 k-points) on 16 vCPUs (AMD EPYC), summing to 9.8 min.", "r²SCAN single point (14 atoms, 108 k-points, spin-polarised): 12 s on 4 vCPUs (AMD EPYC).", "Together these used 3.5 vCPU-hours.", "Its runs, timed or not, include those on the perfect crystal."]}}